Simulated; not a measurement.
{"reaction": "Zr(NMe2)3(OtBu) → Zr(NMe2)2(OtBu) + NMe2", "what": "Loss of NMe2 from (tert-butoxo)tris(dimethylamido)zirconium as a radical, in the gas", "ligands": {"NMe2": "dimethylamido", "OtBu": "tert-butoxo"}, "about": "Each species is calculated as one uncharged molecule in vacuum, in its lowest form found, whatever its form in a real solid, liquid or vapour. Molecules are chosen to fill series, and some have never been made.", "series": ["Loss of NMe2 from M(NMe2)3(OtBu) as a radical, in the gas", "Loss of X from Zr(OtBu)X3 as a radical, in the gas", "Loss of NMe2 from Zr(NMe2)3Z as a radical, in the gas"], "method": {"program": "The DFT code, in Gaussian basis sets, with all electrons and scalar relativity (X2C).", "structures": "Shapes, conformers and spins were searched with the learned potential OrbMol-v2. The lowest few of each spin were then relaxed in PBE0-D3(BJ), which also gave the harmonic vibrations. That used x2c-TZVPPall on C and H, and the energies' basis on other atoms.", "energies": "Single points on those structures, each with a search for lower electronic states, in x2c-TZVPPall (quadruple zeta from K on) with added diffuse functions, and with no counterpoise correction. Open shells are unrestricted, and so is a singlet where that lowers it. Each species has the spin that is lowest in ωB97M-V, which is the main method. ωB97M(2) is a double hybrid. Its second-order term can fail badly for a partly filled d shell, above all in the first row.", "CCSD(T)": "On restricted Hartree–Fock orbitals, in x2c-TZVPPall, plus MP2's change on going to x2c-QZVPPall with added diffuse functions. Hf to Hg instead have cc-pwCVTZ-PP and cc-pwCVQZ-PP, with core potentials. The valence is correlated, with any shells just under it, and the rest is frozen. It isn't extrapolated to a complete basis.", "thermal_terms": "An ideal gas at 1 bar, of rigid rotors with PBE0-D3(BJ)'s unscaled harmonic vibrations. The entropy of modes under about 100 cm⁻¹ is damped by Grimme's formula. Only one conformer counts, so entropies and free energies of floppy molecules are rough. All the methods share these terms, and the spin–orbit shift.", "charges_and_bond_orders": "Intrinsic charges and spin populations come from the DFT code's own form of intrinsic atomic orbitals, and bond orders are Wiberg–Mayer indices in similar orbitals.", "spin_orbit_coupling": "Its shift is that of self-consistent two-component PBE0, in a triple-zeta basis with spin–orbit core potentials on heavy atoms. A light degenerate radical has its first-order lowering instead, and a free F, Cl or Br atom has its hydride's shift plus that lowering (an atom's from the DFT code's built-in PBE atom)."}, "check_against_measurements": "This reaction counts as unchecked, as the check had too few cases like it. On 30 measured transition metals' bond enthalpies (nearly all to F, Cl or methyl, and none of them to Zr or Hf), ωB97M-V is off by a mean of 18 kJ/mol (4.8%), and passes the marks that were set beforehand.", "check_of_the_search": "Of 139 random reactions that were searched again, with 2.5 times the effort and other random starts, 0 of 263 species and 2 of 32 saddles came out over 4 kJ/mol lower. The largest fall in a barrier was 41 kJ/mol (13%). The reaction enthalpies moved by a mean of 0.1 kJ/mol (0.04%). That leaves out 1 whose repeat hadn't ended.", "products_less_reactants": {"enthalpy_at_298_K_kJ_per_mol": {"ωB97M-V": 366.8, "PBE0-D3(BJ)": 350.7, "r²SCAN-D4": 340.5, "ωB97M(2)": 369.5, "CCSD(T)": 369.8}, "agreement": "The 5 values agree on its sign. They span 29 kJ/mol, or 8% of ωB97M-V's.", "its_parts_kJ_per_mol": {"ωB97M-V electronic energy": 376.0, "spin–orbit shift": 0.0, "PBE0-D3(BJ) zero-point energy": -10.3, "heating to 298 K": 1.1}, "PBE0-D3(BJ)_entropy_at_298_K_J_per_mol_K": 195, "ωB97M-V_Gibbs_energy_at_1_bar_kJ_per_mol": {"298 K": 309, "500 K": 268, "700 K": 228}, "D3(BJ)_dispersion's_part_of_PBE0's_value_kJ_per_mol": 21.2}, "the_broken_bond_in_PBE0-D3(BJ)": {"ligand": "NMe2", "distances_Å": {"Zr–N": 2.047}, "bond_order": 0.95, "relaxed_force_constant_N_per_m": 281, "ligand's_intrinsic_charge_e": -0.34, "ligand's_Bader_charge_e": -0.59, "electronic_energy_to_part_the_unrelaxed_fragments_kJ_per_mol": 389, "their_relaxation_afterwards_kJ_per_mol": {"the rest": -28, "the ligand": -1}}, "ceilings_on_the_rate": {"method": "A rough ceiling, as no path was searched: the equilibrium constant, times the rate at which the two products would rejoin if every collision of hard spheres 5 Å across did so, and at most kT/h. A barrier to rejoining, a change of spin or the need to line up makes the real rate lower, perhaps by powers of ten. It's the forward rate alone, in the high-pressure limit, so a small molecule at a reactor's pressure can be far slower, and a surface far faster. The rates aren't checked against measurements, and an error of 10 kJ/mol changes one 8-fold at 300 °C. The methods share their entropies, whose error can be tenfold too, and isn't in the spread.", "200 °C": {"log10_of_the_rate_per_s": {"ωB97M-V": -20.4, "PBE0-D3(BJ)": -18.6, "r²SCAN-D4": -17.5, "ωB97M(2)": -20.7, "CCSD(T)": -20.7}, "spread_across_methods_in_powers_of_ten": 3.2, "in_ωB97M-V": {"set_by": "the products' parting", "ΔH_kJ_per_mol": 365, "log10_of_the_prefactor_of_exp(−ΔH/RT)_per_s": 19.9}}, "300 °C": {"log10_of_the_rate_per_s": {"ωB97M-V": -13.3, "PBE0-D3(BJ)": -11.9, "r²SCAN-D4": -10.9, "ωB97M(2)": -13.6, "CCSD(T)": -13.6}, "spread_across_methods_in_powers_of_ten": 2.7, "in_ωB97M-V": {"set_by": "the products' parting", "ΔH_kJ_per_mol": 364, "log10_of_the_prefactor_of_exp(−ΔH/RT)_per_s": 19.8}}, "400 °C": {"log10_of_the_rate_per_s": {"ωB97M-V": -8.4, "PBE0-D3(BJ)": -7.1, "r²SCAN-D4": -6.4, "ωB97M(2)": -8.6, "CCSD(T)": -8.6}, "spread_across_methods_in_powers_of_ten": 2.3, "in_ωB97M-V": {"set_by": "the products' parting", "ΔH_kJ_per_mol": 363, "log10_of_the_prefactor_of_exp(−ΔH/RT)_per_s": 19.7}}}, "species": [{"species": "Zr(NMe2)3(OtBu)", "name": "(tert-butoxo)tris(dimethylamido)zirconium", "formula": "C10H27N3OZr", "spin": "singlet", "starts_relaxed": {"by the learned potential": 40, "by DFT, until clearly higher": 2}, "in_PBE0-D3(BJ)": {"bonds_to_the_centre": [{"ligand": "NMe2", "count": 3, "distances_Å": {"Zr–N": 2.046}, "bond_order": 0.95, "relaxed_force_constant_N_per_m": 281, "ligand's_intrinsic_charge_e": -0.34}, {"ligand": "OtBu", "count": 1, "distances_Å": {"Zr–O": 1.941}, "bond_order": 0.93, "relaxed_force_constant_N_per_m": 342, "ligand's_intrinsic_charge_e": -0.4}], "angles_degrees": {"N–Zr–N": [107, 108], "N–Zr–O": [111]}, "centre's_charge_e": {"intrinsic": 1.43, "Bader": 2.45}, "dipole_moment_D": 0.48, "highest_filled_level_eV": -5.86, "orbital_gap_eV": 5.53, "zero_point_energy_kJ_per_mol": 967.5, "entropy_at_298_K_J_per_mol_K": 673, "strongest_harmonic_infrared_bands_[cm⁻¹,km/mol]": [[985, 390], [1074, 263], [1238, 369], [2962, 717], [2996, 295]], "atoms_Å": "Zr 0.000 0.000 0.000; C -1.029 2.121 -2.131; N -1.283 1.164 -1.089; C -2.691 0.942 -0.873; H -1.466 1.809 -3.092; H -1.456 3.106 -1.891; H 0.045 2.251 -2.277; H -3.207 1.861 -0.557; H -2.856 0.195 -0.087; H -3.198 0.575 -1.778; C 0.605 -0.138 2.928; N 0.003 0.702 1.922; C -0.598 1.884 2.480; H -0.124 -0.469 3.683; H 1.037 -1.040 2.480; H 1.417 0.379 3.461; H -1.058 2.486 1.694; H 0.145 2.514 2.993; H -1.376 1.640 3.219; C 3.032 0.930 -0.218; N 1.877 0.272 -0.767; C 2.155 -0.377 -2.024; H 2.787 1.395 0.739; H 3.407 1.718 -0.888; H 3.863 0.229 -0.052; H 1.263 -0.884 -2.411; H 2.476 0.341 -2.794; H 2.945 -1.137 -1.934; C -2.423 -3.280 -0.214; C -0.902 -3.212 -0.153; C -0.293 -3.802 -1.419; C -0.386 -3.947 1.077; O -0.521 -1.869 -0.060; H -2.770 -4.313 -0.292; H -2.854 -2.838 0.686; H -2.788 -2.725 -1.080; H -0.558 -4.854 -1.534; H 0.795 -3.721 -1.384; H -0.651 -3.258 -2.296; H -0.663 -5.003 1.053; H -0.801 -3.500 1.982; H 0.703 -3.878 1.126"}}, {"species": "Zr(NMe2)2(OtBu)", "name": "(tert-butoxo)bis(dimethylamido)zirconium", "formula": "C8H21N2OZr", "spin": "doublet", "⟨S²⟩_in_ωB97M-V": 0.752, "starts_relaxed": {"by the learned potential": 32, "by DFT, until clearly higher": 2}, "in_PBE0-D3(BJ)": {"bonds_to_the_centre": [{"ligand": "NMe2", "count": 2, "distances_Å": {"Zr–N": 2.043}, "bond_order": 0.98, "relaxed_force_constant_N_per_m": 271, "ligand's_intrinsic_charge_e": -0.34}, {"ligand": "OtBu", "count": 1, "distances_Å": {"Zr–O": 1.92}, "bond_order": 1.03, "relaxed_force_constant_N_per_m": 361, "ligand's_intrinsic_charge_e": -0.37}], "angles_degrees": {"N–Zr–N": [123], "N–Zr–O": [117, 120]}, "centre's_charge_e": {"intrinsic": 1.04, "Bader": 1.89}, "centre's_intrinsic_spin_population": 1.06, "dipole_moment_D": 0.19, "highest_filled_level_eV": -4.0, "orbital_gap_eV": 3.05, "zero_point_energy_kJ_per_mol": 754.5, "entropy_at_298_K_J_per_mol_K": 589, "strongest_harmonic_infrared_bands_[cm⁻¹,km/mol]": [[985, 210], [1071, 277], [1233, 362], [2972, 483], [3009, 153]], "atoms_Å": "Zr 0.000 0.000 0.000; C 1.783 -2.282 -0.905; N 1.580 -0.855 -0.973; C 2.591 -0.209 -1.768; H 1.750 -2.745 -1.902; H 1.011 -2.761 -0.297; H 2.756 -2.534 -0.458; H 2.428 0.871 -1.816; H 3.597 -0.369 -1.355; H 2.597 -0.585 -2.801; C 0.392 3.010 -0.707; N -0.381 2.004 -0.028; C -1.508 2.575 0.671; H 1.244 2.569 -1.232; H 0.792 3.758 -0.008; H -0.208 3.548 -1.456; H -2.189 3.097 -0.017; H -1.188 3.301 1.431; H -2.086 1.798 1.179; C -3.435 -1.928 1.102; C -2.032 -2.015 1.687; C -2.040 -1.627 3.159; C -1.466 -3.417 1.508; O -1.212 -1.106 0.998; H -3.415 -2.175 0.040; H -4.113 -2.618 1.608; H -3.826 -0.915 1.212; H -2.668 -2.307 3.739; H -2.425 -0.613 3.279; H -1.027 -1.659 3.562; H -0.450 -3.467 1.905; H -2.076 -4.156 2.031; H -1.439 -3.681 0.449"}}, {"species": "NMe2", "name": "dimethylaminyl radical", "formula": "C2H6N", "smiles": "C[N]C", "spin": "doublet", "⟨S²⟩_in_ωB97M-V": 0.754}], "run_times": ["search over shapes, conformers and spins, with the learned potential OrbMol-v2, 3 runs (9 to 42 atoms): 11 to 708 s each on 4 vCPUs (AMD EPYC).", "PBE0-D3(BJ) relaxations and vibrations, in the DFT code, 2 runs (33 to 42 atoms): 959 to 1,175 s each on 16 vCPUs (AMD EPYC).", "single points in four functionals, with PBE0's charges and bond orders, in the DFT code, 2 runs (33 to 42 atoms): 381 to 431 s each on 16 vCPUs (AMD EPYC).", "PBE0-D3(BJ) relaxations and vibrations, in the DFT code (9 atoms): 16 s on 4 vCPUs (AMD EPYC).", "single points in four functionals, with PBE0's charges and bond orders, in the DFT code (9 atoms): 31 s on 4 vCPUs (AMD EPYC).", "PBE0 single points without and with spin–orbit coupling, in the DFT code, 2 runs (33 to 42 atoms): 39 to 230 s each on 16 vCPUs (AMD EPYC).", "CCSD(T) in a triple-zeta basis, and MP2 in a quadruple-zeta one, in the DFT code, 2 runs (33 to 42 atoms): 163 to 494 s each on one H200.", "PBE0 single points without and with spin–orbit coupling, in the DFT code (9 atoms): 23 s on 4 vCPUs (AMD EPYC).", "CCSD(T) in a triple-zeta basis, and MP2 in a quadruple-zeta one, in the DFT code (9 atoms): 28 s on 8 vCPUs (AMD EPYC).", "PBE0-D3(BJ) single points of the two unrelaxed fragments, in the DFT code (33 atoms): 33 s on 16 vCPUs (Intel Xeon)."]}